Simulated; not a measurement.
{"formula": "Mg6ZnGa5", "space_group": "Cmmm", "property": "Bader charges", "method": {"name": "r²SCAN, with Bader's analysis of the density", "program": "our DFT code", "known_error": "In our tests on over 100 crystals, our DFT code's and VASP's mean charges of an element differed by 0.01 e in the median, and by about 0.3 e at most, in perchlorates, where our DFT code's match a calculation with all the electrons."}, "notes": ["Sites are numbered by element in the order of the structure's list, and are given only where an element's atoms differ by 0.05 e or more.", "A Bader charge is not an oxidation state: in a salt it's usually smaller, and in an alloy it also counts how the atoms share the space.", "Our own script averages the atoms' charges, and gives any maximum of the density on a bond between two like atoms of a non-metal or metalloid to those atoms.", "Electrons between the atoms, as in an electride, count as an atom's unless the density has a maximum there."], "values": {"mean_charges_e": {"Mg": 1.52, "Zn": -1.28, "Ga": -1.56}, "charges_of_unlike_sites_e": {"Ga1": -1.55, "Ga2": -1.69, "Ga3": -1.45}, "mean_basin_volumes_Å3": {"Mg": 6.7, "Zn": 26.7, "Ga": 30.4}}, "structure": {"cell": {"a": 4.237, "b": 12.734, "c": 8.109}, "sites": [["Mg", "4k", 0, 0, 0.2529], ["Mg", "8n", 0, 0.3334, 0.2439], ["Zn", "2b", 0.5, 0, 0], ["Ga", "2c", 0.5, 0, 0.5], ["Ga", "4i", 0, 0.16, 0], ["Ga", "4j", 0, 0.1705, 0.5]], "relaxed_in": "r²SCAN", "starting_structure": "a calculated one from the Alexandria database"}, "ground_state": {"method": "r²SCAN", "program": "our DFT code", "energy_above_hull_meV_per_atom": 55, "magnetic_order": "none"}, "run_times": {"this_property": ["Our DFT code, r²SCAN single point with Bader charges (12 atoms, 384 k-points): 40 s on 4 vCPUs (AMD EPYC)."]}}